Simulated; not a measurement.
{"molecule": "ZrClI", "what": "The cross section and rate for the ionisation of chloroiodozirconium by electrons, with its polarisability, in the gas", "formula": "ClIZr", "about": "Each species is calculated as one molecule in vacuum, in its lowest form found. Molecules are chosen to fill series, and some have never been made.", "series": ["The ions of MClI, in the gas", "The ions of ZrClX, in the gas", "The ions of ZrClₙI, in the gas", "The ions of ZrCl₂₋ₙIₙ, in the gas"], "method": {"structure": "The lowest form found of the neutral, a triplet, from starts that the learned potential OrbMol-v2 proposed. It was relaxed in ωB97X-D3(BJ), in PySCF.", "cross_section": "The binary-encounter-Bethe (BEB) model of Kim and Rudd (Phys. Rev. A 50, 3954), a formula with no fitted constant, on the binding and kinetic energies of Hartree–Fock orbitals from PySCF 2.15.1. Those are in def2-TZVP. The level with the largest share (99%) of the orbital that ωB97X-D3(BJ)'s ion lacks is moved to ωB97M-V's vertical ionisation energy, as is any that lies above that, and the others keep Hartree–Fock's energies, which are often too deep. The rates depend strongly on those levels, so they're rougher than the peak. It's the total over all the ions that a collision gives, but leaves out excitation followed by autoionisation. Orbitals of like energies are listed together. Atoms beyond Ne have that basis uncontracted, and SBKJC core potentials, after Huo and Kim (Chem. Phys. Lett. 319, 576). Ionisation from those cores is left out.", "on_G₀W₀'s_levels": "The same sum, on ωB97X-D3(BJ)'s orbitals in that basis, with their binding energies from PySCF's G₀W₀ (density-fitted, by analytic continuation), and with no level moved. Each estimates a band of the photoelectron spectrum, without spin–orbit coupling, though beyond about 20 eV a real band often breaks up into satellites. Levels that DFT puts deeper than 40 eV only keep DFT's energies, and are marked so. A level's make-up is Löwdin's, in the free atoms' orbitals. Each spin has levels of its own, which only roughly stand for the ion's multiplets.", "dipole_and_polarisability": "ωB97M-V without its VV10 term, in PySCF, with all electrons in x2c-TZVPPall and diffuse functions. The polarisability is the electronic part alone, from the dipole in small static fields."}, "checks_against_measurements": ["On 1 measured peak cross section of a transition metal's compound, BEB on Hartree–Fock's levels is off by 0.30 Å² (2.0%), but that is too few to judge. BEB on G₀W₀'s levels is off by 9.7%.", "The rates, and the cross sections away from the peak, aren't checked.", "On 23 measured first photoelectron bands of transition metals' compounds (mostly closed shells), G₀W₀ is off by a mean of 0.25 eV (2.6%) and at most 0.7 eV, which passes the limit of 5% that was set beforehand. Their deeper levels aren't checked.", "On 16 measured polarisabilities (of hydrides, halides, three metallocenes and OsO4), ωB97M-V is off by a mean of 0.31 Å³ (3.6%), which passes the limit of 6% that was set beforehand, as do its trends. It had no case like this one, so this counts as unchecked."], "doubts": ["Some of these results are doubtful; see the notes after them."], "vertical_ionisation_energy_eV": {"ωB97M-V": 7.34, "PBE0-D3(BJ)": 7.4, "r²SCAN-D4": 7.43, "B2GP-PLYP-D3(BJ)": 7.36, "CCSD(T)": 7.43}, "Hartree–Fock_orbitals_[binding_eV,kinetic_eV,electrons]": [[8.1, 21.5, 1, "moved to the ionisation energy"], [9.6, 33.5, 1], [10.4, 12.8, 3], [10.5, 17.8, 1], [11.2, 17.1, 2], [12.7, 22.0, 4], [13.8, 24.5, 2], [23.9, 11.0, 2], [28.8, 15.9, 2], [40.6, 41.8, 2], [41.4, 39.8, 1], [43.1, 40.4, 3], [68.5, 27.8, 1], [70.1, 27.5, 1]], "BEB_cross_section_Å²": {"8 eV": 0.115, "10 eV": 0.495, "12 eV": 1.61, "15 eV": 4.07, "20 eV": 7.48, "30 eV": 11.1, "50 eV": 13.2, "70 eV": 13.2, "100 eV": 12.2, "200 eV": 9.13, "500 eV": 5.13, "1000 eV": 3.05}, "its_peak": {"eV": 58, "Å²": 13.3}, "BEB_rate_coefficient_for_Maxwellian_electrons_m³_per_s": {"kT = 2 eV": {"value": 9e-16, "with_the_methods'_highest_and_lowest_ionisation_energies": [8.7e-16, 9e-16]}, "kT = 3 eV": {"value": 5.6e-15, "with_the_methods'_highest_and_lowest_ionisation_energies": [5.5e-15, 5.6e-15]}, "kT = 5 eV": {"value": 2.9e-14, "with_the_methods'_highest_and_lowest_ionisation_energies": [2.8e-14, 2.9e-14]}, "kT = 10 eV": {"value": 1.2e-13, "with_the_methods'_highest_and_lowest_ionisation_energies": [1.2e-13, 1.2e-13]}}, "on_G₀W₀'s_levels": {"G₀W₀_levels_[binding_eV,kinetic_eV,electrons,make-up]": [[7.6, 22.4, 1, "48% Zr 5s, 45% Zr 4d"], [8.0, 37.5, 1, "91% Zr 4d"], [10.1, 13.3, 4, "90% I 5p"], [10.8, 17.8, 2, "76% I 5p"], [12.0, 22.3, 4, "88% Cl 3p"], [12.9, 24.4, 2, "74% Cl 3p"], [20.6, 11.2, 2, "91% I 5s"], [24.3, 15.9, 2, "89% Cl 3s"], [37.0, 40.9, 3, "99% Zr 4p"], [38.2, 40.6, 3, "99% Zr 4p"], [61.4, 27.8, 2, "99% Zr 4s", "DFT's"]], "BEB_cross_section_Å²": {"8 eV": 0.0711, "10 eV": 0.606, "12 eV": 2.02, "15 eV": 4.89, "20 eV": 8.5, "30 eV": 12.4, "50 eV": 14.6, "70 eV": 14.5, "100 eV": 13.4, "200 eV": 9.95, "500 eV": 5.56, "1000 eV": 3.3}, "its_peak": {"eV": 57, "Å²": 14.7}, "BEB_rate_coefficient_for_Maxwellian_electrons_m³_per_s": {"kT = 2 eV": 1.1e-15, "kT = 3 eV": 6.6e-15, "kT = 5 eV": 3.3e-14, "kT = 10 eV": 1.4e-13}, "agreement": "Its first level, at 7.58 eV, is 3% above ωB97M-V's vertical ionisation energy without its spin–orbit shift. Its peak is 10% above that on Hartree–Fock's levels, and its rate at kT = 3 eV is 19% above theirs."}, "in_ωB97M-V": {"dipole_moment_D": 1.63, "mean_polarisability_Å³": 16.5}, "atoms_in_ωB97X-D3(BJ)_Å": "Zr 0.000 0.000 0.000; Cl -2.153 -0.006 0.944; I 1.824 -1.204 -1.553", "notes_on_the_results": {"doubts": ["The lowest state of ZrClI⁺ at the neutral's structure differs from the neutral's by more than one electron's orbital, so a spectrum's first strong band may be another's."]}, "run_times": ["ωB97X-D3(BJ) relaxations of a neutral species, with its vibrations, and its single points in four functionals and with spin–orbit coupling, and its ions at that structure, its Hartree–Fock orbitals and its dipole in small fields, in PySCF (3 atoms): 1,042 s on 4 vCPUs (AMD EPYC).", "ωB97X-D3(BJ) single points of a neutral and its cation, with the neutral's Hartree–Fock orbitals and G0W0 levels, in PySCF (3 atoms): 74 s on 4 vCPUs (Intel Xeon)."]}